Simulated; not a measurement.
{"reaction": "TeH(nPr) → Te + C3H8", "what": "Reductive elimination of H–nPr from hydrido(propyl)tellurium, in the gas", "ligands": {"nPr": "propyl"}, "about": "Each species is calculated as one uncharged molecule in vacuum, in its lowest form found, whatever its form in a real solid, liquid or vapour. Molecules are chosen to fill series, and some have never been made.", "series": ["Reductive elimination of H–nPr from MH(nPr), in the gas", "Reductive elimination of H–X from TeHX, in the gas"], "method": {"program": "The DFT code, in Gaussian basis sets, with all electrons and scalar relativity (X2C).", "structures": "Shapes, conformers and spins were searched with the learned potential OrbMol-v2. The lowest few of each spin were then relaxed in PBE0-D3(BJ), which also gave the harmonic vibrations. That used x2c-TZVPPall on C and H, and the energies' basis on other atoms.", "energies": "Single points on those structures, each with a search for lower electronic states, in x2c-TZVPPall (quadruple zeta from K on) with added diffuse functions, and with no counterpoise correction. Open shells are unrestricted, and so is a singlet where that lowers it. Each species has the spin that is lowest in ωB97M-V, which is the main method. ωB97M(2) is a double hybrid.", "CCSD(T)": "On restricted Hartree–Fock orbitals, in x2c-TZVPPall, plus MP2's change on going to x2c-QZVPPall with added diffuse functions. Hf to Hg instead have cc-pwCVTZ-PP and cc-pwCVQZ-PP, with core potentials. The valence is correlated, with any shells just under it, and the rest is frozen. It isn't extrapolated to a complete basis.", "thermal_terms": "An ideal gas at 1 bar, of rigid rotors with PBE0-D3(BJ)'s unscaled harmonic vibrations. The entropy of modes under about 100 cm⁻¹ is damped by Grimme's formula. Only one conformer counts, so entropies and free energies of floppy molecules are rough. All the methods share these terms, and the spin–orbit shift.", "charges_and_bond_orders": "Intrinsic charges and spin populations come from the DFT code's own form of intrinsic atomic orbitals, and bond orders are Wiberg–Mayer indices in similar orbitals.", "spin_orbit_coupling": "Only degenerate radicals' first-order lowering is counted, from their PBE0 orbitals, or for a free atom from the DFT code's built-in PBE atom."}, "check_against_measurements": "This reaction counts as unchecked, as the check had too few cases like it. On 16 measured enthalpies of reductive elimination (of H2, CH4, SiH4 or a halogen, mostly from groups 13 and 14), ωB97M-V is off by a mean of 11 kJ/mol (3.7%), and passes the marks that were set beforehand.", "check_of_the_search": "Of 139 random reactions that were searched again, with 2.5 times the effort and other random starts, 0 of 263 species and 2 of 32 saddles came out over 4 kJ/mol lower. The largest fall in a barrier was 41 kJ/mol (13%). The reaction enthalpies moved by a mean of 0.1 kJ/mol (0.04%). That leaves out 1 whose repeat hadn't ended.", "doubts": ["Te has a degenerate ground state, whose spin–orbit lowering (about 27 kJ/mol to first order) is treated only roughly, and may be missed in part or wholly. Every method shares that error."], "products_less_reactants": {"enthalpy_at_298_K_kJ_per_mol": {"ωB97M-V": 62.8, "PBE0-D3(BJ)": 76.6, "r²SCAN-D4": 70.2, "ωB97M(2)": 72.2, "CCSD(T)": 70.1}, "agreement": "The 5 values agree on its sign. They span 14 kJ/mol, or 22% of ωB97M-V's.", "its_parts_kJ_per_mol": {"ωB97M-V electronic energy": 80.1, "spin–orbit shift": -26.6, "PBE0-D3(BJ) zero-point energy": 7.6, "heating to 298 K": 1.7}, "PBE0-D3(BJ)_entropy_at_298_K_J_per_mol_K": 109, "ωB97M-V_Gibbs_energy_at_1_bar_kJ_per_mol": {"298 K": 30, "500 K": 8, "700 K": -13}, "D3(BJ)_dispersion's_part_of_PBE0's_value_kJ_per_mol": 10.3}, "barrier": {"path": "One step, in the reactant's spin, in which a hydrogen moves from the centre to the ligand, which leaves. No other mechanism was searched, and one may be faster. No saddle in the product's spin was searched, nor the crossing to it, so the real rate may be higher or lower by powers of ten.", "search": "It's the lowest found in 24 tries with the learned potential OrbMol-v2, refined in PBE0-D3(BJ). It was followed downhill to both sides in PBE0-D3(BJ) too.", "check_against_measurements": "This reaction counts as unchecked, as the check had too few cases like it. A check on 9 measured activation energies (of β-hydride elimination from alkyls of B, Al and Ga, and of the decay of SiH4, Si2H6 and GeH4) missed its marks, as only 5 gave a saddle in PBE0. With ωB97M-V added for such saddles, 9 of the same cases give one, and ωB97M-V is off by a mean of 10 kJ/mol (6.3%), and most on Si2H6, whose saddle lies under its products. Its changes between like molecules are 83% off, and too few are clear for a verdict.", "notes": ["The saddle is a singlet, and leads to products of that spin or to their complex. Reaching the triplet product needs a change of spin, and a saddle in that spin may lie lower."], "from_the_separate_reactants_to_the_saddle_without_tunnelling": {"enthalpy_at_298_K_kJ_per_mol": {"ωB97M-V": 159.9, "PBE0-D3(BJ)": 155.4, "r²SCAN-D4": 153.2, "ωB97M(2)": 160.4, "CCSD(T)": 160.4}, "agreement": "The 5 values agree on its sign. They span 7 kJ/mol, or 4% of ωB97M-V's.", "its_parts_kJ_per_mol": {"ωB97M-V electronic energy": 168.5, "spin–orbit shift": -2.9, "PBE0-D3(BJ) zero-point energy": -5.4, "heating to 298 K": -0.3}, "PBE0-D3(BJ)_entropy_at_298_K_J_per_mol_K": 0, "ωB97M-V_Gibbs_energy_at_1_bar_kJ_per_mol": {"298 K": 160, "500 K": 160, "700 K": 161}, "D3(BJ)_dispersion's_part_of_PBE0's_value_kJ_per_mol": 0.0}, "saddle_in_PBE0-D3(BJ)": {"imaginary_wavenumber_cm⁻¹": 979, "breaking": [{"bond": "Te–H", "length_Å": 1.721, "order": 0.61}, {"bond": "Te–C", "length_Å": 2.437, "order": 0.66}], "forming": [{"bond": "C–H", "length_Å": 1.428, "order": 0.36}], "moving_hydrogen's_intrinsic_charge_e": 0.14, "centre's_intrinsic_charge_e": -0.21, "atoms_Å": "Te 0.000 0.000 0.000; H -0.849 -1.476 0.252; C 0.747 -1.201 3.325; C -0.161 -2.105 2.518; C -1.151 -1.381 1.644; H 1.401 -1.788 3.970; H 0.165 -0.527 3.959; H 1.368 -0.592 2.667; H -0.750 -2.736 3.197; H 0.431 -2.791 1.904; H -1.951 -2.039 1.285; H -1.628 -0.517 2.095"}}, "rates": {"method": "Transition-state theory for this one path, with no tunnelling or recrossing. It's capped where the step or its reverse would outrun the collisions of hard spheres 5 Å across. No saddle in the product's spin was searched, nor the crossing to it, so the real rate may be higher or lower by powers of ten. It's the forward rate alone, in the high-pressure limit, so a small molecule at a reactor's pressure can be far slower, and a surface far faster. The rates aren't checked against measurements, and an error of 10 kJ/mol changes one 8-fold at 300 °C. The methods share their entropies, whose error can be tenfold too, and isn't in the spread.", "200 °C": {"log10_of_the_rate_per_s": {"ωB97M-V": -4.7, "PBE0-D3(BJ)": -4.2, "r²SCAN-D4": -4.0, "ωB97M(2)": -4.8, "CCSD(T)": -4.8}, "spread_across_methods_in_powers_of_ten": 0.8, "in_ωB97M-V": {"set_by": "the saddle", "ΔH_kJ_per_mol": 159, "log10_of_the_prefactor_of_exp(−ΔH/RT)_per_s": 12.9}}, "300 °C": {"log10_of_the_rate_per_s": {"ωB97M-V": -1.6, "PBE0-D3(BJ)": -1.2, "r²SCAN-D4": -1.0, "ωB97M(2)": -1.6, "CCSD(T)": -1.6}, "spread_across_methods_in_powers_of_ten": 0.7, "in_ωB97M-V": {"set_by": "the saddle", "ΔH_kJ_per_mol": 159, "log10_of_the_prefactor_of_exp(−ΔH/RT)_per_s": 12.9}}, "400 °C": {"log10_of_the_rate_per_s": {"ωB97M-V": 0.6, "PBE0-D3(BJ)": 1.0, "r²SCAN-D4": 1.1, "ωB97M(2)": 0.6, "CCSD(T)": 0.6}, "spread_across_methods_in_powers_of_ten": 0.6, "in_ωB97M-V": {"set_by": "the saddle", "ΔH_kJ_per_mol": 158, "log10_of_the_prefactor_of_exp(−ΔH/RT)_per_s": 12.9}}}, "species": [{"species": "TeH(nPr)", "name": "hydrido(propyl)tellurium", "formula": "C3H8Te", "spin": "singlet", "starts_relaxed": {"by the learned potential": 32, "by DFT, until clearly higher": 3}, "in_PBE0-D3(BJ)": {"bonds_to_the_centre": [{"ligand": "H", "count": 1, "distances_Å": {"Te–H": 1.658}, "bond_order": 0.99, "relaxed_force_constant_N_per_m": 272, "ligand's_intrinsic_charge_e": -0.03}, {"ligand": "nPr", "count": 1, "distances_Å": {"Te–C": 2.157}, "bond_order": 0.98, "relaxed_force_constant_N_per_m": 199, "ligand's_intrinsic_charge_e": -0.09}], "angles_degrees": {"C–Te–H": [95]}, "centre's_charge_e": {"intrinsic": 0.12, "Bader": 0.39}, "dipole_moment_D": 1.47, "highest_filled_level_eV": -6.08, "orbital_gap_eV": 5.4, "zero_point_energy_kJ_per_mol": 264.0, "entropy_at_298_K_J_per_mol_K": 342, "strongest_harmonic_infrared_bands_[cm⁻¹,km/mol]": [[1220, 22], [2148, 45], [3024, 31], [3116, 25], [3127, 26]], "atoms_Å": "Te 0.000 0.000 0.000; H -1.017 -1.304 -0.120; C -3.369 0.826 -0.919; C -2.240 1.785 -1.244; C -0.935 1.101 -1.601; H -3.547 0.134 -1.746; H -4.299 1.363 -0.727; H -3.136 0.234 -0.032; H -2.076 2.463 -0.403; H -2.530 2.412 -2.096; H -0.171 1.823 -1.891; H -1.054 0.398 -2.426"}}, {"species": "Te", "name": "tellurium atom", "formula": "Te", "spin": "triplet", "⟨S²⟩_in_ωB97M-V": 2.003, "spins_tried": ["singlet", "triplet"], "electronic_energies_of_other_low_spins_over_this_one_kJ_per_mol": {"broken-symmetry singlet (a mixture of spins, with ⟨S²⟩ = 1.01 in ωB97M-V)": {"ωB97M-V": 29.7, "PBE0-D3(BJ)": 32.4, "r²SCAN-D4": 31.2, "ωB97M(2)": 35.5}}, "in_PBE0-D3(BJ)": {"centre's_intrinsic_spin_population": 2.0, "dipole_moment_D": 0.0, "highest_filled_level_eV": -6.29, "orbital_gap_eV": 2.26, "zero_point_energy_kJ_per_mol": 0.0, "entropy_at_298_K_J_per_mol_K": 183, "atoms_Å": "Te 0.000 0.000 0.000"}}, {"species": "C3H8", "name": "propane", "formula": "C3H8", "smiles": "CCC", "spin": "singlet"}], "run_times": ["search over shapes, conformers and spins, with the learned potential OrbMol-v2, 2 runs (11 to 12 atoms): 17 to 68 s each on 4 vCPUs (AMD EPYC).", "PBE0-D3(BJ) relaxations and vibrations, in the DFT code, 3 runs (1 to 12 atoms): 12 to 185 s each on 4 vCPUs (AMD EPYC).", "single points in four functionals, with PBE0's charges and bond orders, in the DFT code, 5 runs (1 to 12 atoms): 12 to 190 s each on 4 vCPUs (AMD EPYC).", "PBE0 single points without and with spin–orbit coupling, in the DFT code, 4 runs (1 to 12 atoms): 6 to 14 s each on 4 vCPUs (AMD EPYC).", "CCSD(T) in a triple-zeta basis, and MP2 in a quadruple-zeta one, in the DFT code, 2 runs (12 atoms): 38 to 56 s each on 16 vCPUs (AMD EPYC, Intel Xeon).", "CCSD(T) in a triple-zeta basis, and MP2 in a quadruple-zeta one, in the DFT code (1 atoms): 10 s on 4 vCPUs (AMD EPYC).", "CCSD(T) in a triple-zeta basis, and MP2 in a quadruple-zeta one, in the DFT code (11 atoms): 12 s on 8 vCPUs (AMD EPYC).", "search for the saddle point, with the learned potential OrbMol-v2 (12 atoms): 111 s on 4 vCPUs (AMD EPYC).", "PBE0-D3(BJ) saddle search and vibrations, in the DFT code (12 atoms): 203 s on 4 vCPUs (AMD EPYC)."]}